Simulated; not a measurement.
{"formula": "LaMg2Au4In", "space_group": "R-3m", "property": "plasma frequency and Fermi velocity", "method": {"name": "r²SCAN", "program": "The DFT code and BoltzTraP2 26.3.1", "known_error": "In our tests on 28 metals, its plasma frequencies missed the measured ones by 13% in the median and were mostly too high, most of all in the magnets Fe and FeSn, at 1.7 and 2.6 times the measured."}, "notes": ["BoltzTraP2 interpolated the bands from 144 irreducible k-points. The sums over the Fermi surface are at 300 K, without spin–orbit coupling. The plasma frequency is Drude's, unscreened. All electrons are taken to have one mean free path λ, which isn't calculated. Correlations that make electrons heavier are left out."], "structure": {"cell": {"a": 4.595, "c": 28.077}, "sites": [["La", "3a", 0, 0, 0], ["Mg", "6c", 0, 0, 0.238], ["Au", "6c", 0, 0, 0.122], ["Au", "6c", 0, 0, 0.396], ["In", "3b", 0, 0, 0.5]], "relaxed_in": "r²SCAN", "starting_structure": "a calculated one from the Alexandria database"}, "values": {"plasma_frequency_eV": 4.48, "rms_fermi_velocity_1e5_m_per_s": 6.11, "resistivity_times_mean_free_path_1e-16_ohm_m2": 16.5, "lowest_plasma_frequency_eV": 3.54, "highest_plasma_frequency_eV": 4.89, "resistivity_times_mean_free_path_along_best_axis_1e-16_ohm_m2": 14.2, "resistivity_times_mean_free_path_along_worst_axis_1e-16_ohm_m2": 24.4}, "ground_state": {"method": "r²SCAN", "program": "dft", "energy_above_hull_meV_per_atom": 88, "magnetic_order": "none"}, "notes_on_the_results": {"notes": ["The plasma frequency is 4.89 eV in the ab plane and 3.54 along c, with a root mean square of 4.48. On their own k-mesh, these sums have 0.44 states per eV and atom at the Fermi level.", "The resistivity times λ is 14.2 × 10⁻¹⁶ Ω m² in the ab plane and 24.4 along c, with a harmonic mean of 16.5."]}, "run_times": {"this_property": ["r²SCAN single point with band energies (8 atoms, 338 k-points, bands at 50 k-points): 14 s on 4 vCPUs (AMD EPYC).", "r²SCAN single point with band energies, 2 runs (8 atoms, 338 k-points): 9 s (bands at 320 k-points) and 10 s (bands at 144 k-points) on 16 vCPUs (AMD EPYC).", "BoltzTraP2, band interpolation and Boltzmann transport, 2 runs (8 atoms, 6 bands): 7 s (50 irreducible k-points) and 9 s (144 irreducible k-points) on 4 vCPUs (AMD EPYC).", "Together these used 7.1 vCPU-minutes."]}}